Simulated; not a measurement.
{"formula": "Cs2VI6", "space_group": "R-3m", "property": "altermagnetism and spin splitting", "method": {"name": "r²SCAN+U+rVV10 (U = 1 eV on V)", "program": "dft", "known_error": "Its classing of a given order agreed with a second analysis for all 137 antiferromagnets in our tests, so it is as sure as the calculated order and structure."}, "notes": ["These values belong to the calculated collinear order, which may well not be the real one, and another order would have others.", "The values leave out spin–orbit coupling.", "The remaining notes are on the crystal's structure and ground state.", "r²SCAN+U+rVV10 can choose the wrong magnetic order, or give one to a crystal that really has none.", "With a U, an order of the d orbitals can distort a crystal far more than it really does."], "caution": "The crystal's structure or ground state is in some doubt; see the notes after the results.", "structure": {"cell": {"a": 8.043, "c": 19.563}, "sites": [["Cs", "6c", 0, 0, 0.2493], ["V", "3a", 0, 0, 0], ["I", "18h", 0.163, 0.837, 0.081]], "relaxed_in": "r²SCAN+U+rVV10 (U = 1 eV on V)", "starting_structure": "a calculated one, made by putting other elements into a structure from the Materials Project or the Crystallography Open Database and relaxing it with the learned potential PET-OMat"}, "values": {"is_altermagnet": false, "largest_spin_moment_within_a_sphere_μB": 1.97}, "ground_state": {"method": "r²SCAN+U+rVV10", "program": "dft", "energy_above_hull_meV_per_atom": 51, "magnetic_order": "antiferromagnetic", "kind_of_order_is_decided_in_this_method": false}, "notes_on_the_results": {"notes": ["In the calculated order, spins are opposed in 2/3 of the V–V pairs at 8.01 Å and in 2/3 at 8.04 Å. The real crystal's pattern can be another.", "It isn't an altermagnet, since a translation takes one spin's atoms to the other's, which makes the two spins' bands the same at every k-point. None of the orders that were searched is one.", "The remaining notes are on the crystal's structure and ground state.", "The crystal's structure is within 0.1 Å of space group Fm-3m.", "The crystal's relaxation began in space group Fm-3m with 9 atoms in the primitive cell, and didn't keep that symmetry.", "The magnetic order is undecided, since the lowest states are too close to rank with confidence.", "The crystal comes out as a metal with its U, which suits insulators: a U favours moments, and an order of charges or orbitals that would open a gap can be missed."]}}